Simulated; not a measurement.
{"formula": "Ge4Se3S", "space_group": "P-1", "property": "point defect", "of": {"defect": "Zr on Ge's site", "site": ["Ge", "2i", 0.2415, 0.6162, 0.6207]}, "method": {"name": "HSE06 supercell at one k-point, with the atoms relaxed from where r²SCAN+rVV10 left them after a search in PBEsol, and corrected for its size, with r²SCAN+rVV10's changes of energy in a larger supercell of 144 atoms", "program": "VASP 6.6.1, with our DFT code for the band gap and the permittivities, and pydefect 0.10.1 for the correction", "known_error": "Twelve levels of V to Ni in five semiconductors, none an oxide or halide, lay 0.2 eV too near the valence band on average and up to 0.75; those tests had no larger supercell, no relaxation in the hybrid and no 4d or 5d guest. This method failed a later check on impurities of many sorts, though it would have passed without the cases in Ge. It missed 11 of 52 measured levels, and we allowed at most a fifth. With each missed one put at a band edge, it was off by 17% of the gap on average, and a guess of mid-gap by 24%. That leaves out 54 more, which it hadn't settled or hadn't been run for. Of the 33 in hosts other than Ge it missed 2, and was off by 9%, against that guess's 24%."}, "notes": ["Each charge's spin was chosen at a k-point that splits degenerate levels, and in PBEsol unless another came close there, so a higher one may be the true one. Only the nearest neighbours are listed, so longer bonds may be left out. An element's sites are numbered in the order in which the structure lists them.", "The remaining notes are on the crystal's structure and ground state.", "The gap in r²SCAN+rVV10 is typically 20 to 30% too narrow, by our tests."], "caution": "Some of these results are doubtful; see the notes after them.", "structure": {"cell": {"a": 5.877, "b": 5.877, "c": 11.481, "alpha": 101.78, "beta": 102.24, "gamma": 100.62}, "sites": [["Ge", "2i", 0.1279, 0.2457, 0.1247], ["Ge", "2i", 0.2415, 0.6162, 0.6207], ["Ge", "2i", 0.244, 0.8698, 0.3799], ["Ge", "2i", 0.3624, 0.255, 0.8678], ["Se", "2i", 0.2074, 0.6968, 0.1511], ["Se", "2i", 0.2975, 0.8065, 0.8499], ["Se", "2i", 0.3034, 0.2988, 0.3547], ["S", "2i", 0.1889, 0.2113, 0.6501]], "relaxed_in": "r²SCAN+rVV10", "starting_structure": "an ordered model of a disordered alloy, made by putting other elements into a structure from the Materials Project or the Crystallography Open Database and relaxing it with the learned potential PET-OMat"}, "values": {"host_band_gap_eV": 1.46, "stable_charges": [2, 1, 0], "further_charges_may_be_stable": true, "transition_levels": [{"charges": "+2/+1", "above_valence_band_eV": 0.58, "below_conduction_band_eV": 0.89}, {"charges": "+1/0", "above_valence_band_eV": null, "below_conduction_band_eV": null}], "capture_of_a_carrier": {"charge_before": 2, "captures": "electron", "zero_phonon_line_eV": 0.89, "relaxation_energy_eV": 0.21, "mean_phonon_energy_meV": 21, "huang_rhys_factor": 10.0, "classical_barrier_to_nonradiative_capture_eV": 0.54, "emission_peak_if_radiative_eV": 0.68, "emission_width_at_300_K_eV": 0.25}}, "ground_state": {"method": "r²SCAN+rVV10", "program": "our DFT code", "energy_above_hull_meV_per_atom": 31, "magnetic_order": "none"}, "notes_on_the_results": {"notes": ["Charges from +2 to 0 were calculated, in a supercell of 64 atoms whose images lie 11.8 Å apart. There, at one mean-value k-point, away from Γ, VASP relaxed 38 defect structures with PBEsol, and then, with r²SCAN+rVV10, the best at each charge that the defect held. A relaxation stops, often at its first step in the second functional, once it is predicted to gain under 4 meV more in the first or 8 meV in the second, and that gain is counted. One that runs out of steps may have up to 50 meV left. The size correction (after Kumagai and Oba) uses a static permittivity of 17 to 22 by axis. Each of three sites of Ge had its own search through the charges. The numbers here are for the site Ge2, on which the defect costs least in PBEsol at a charge of +2. Of the four sites that Ge has, only three were calculated.", "VASP then relaxed the perfect cell and three of the defect's structures in HSE06, on the same lattice but without dispersion forces. The perfect cell's atoms moved by up to 0.01 Å, which gained 0.02 eV, and the defect's structures were given the same moves beforehand. The valence-band top is the perfect cell's highest level, moved by r²SCAN's step from its k-point to the true top. The gap of 1.46 eV is HSE06's by our DFT code on r²SCAN's structure, plus the 0.01 eV by which relaxing widened it at the cell's k-point.", "A carrier that is widely spread in r²SCAN isn't shown to be localised in the hybrid. In so small a cell its exchange with itself and the size correction then make its level too deep, so that isn't settled.", "With r²SCAN+rVV10, VASP also relaxed the states that are stable or nearly so in a larger supercell, of 144 atoms whose images lie 15.6 Å apart, and corrected them likewise. That changed their energies by −0.06 eV at +2, −0.04 eV at +1 and +0.04 eV at 0. HSE06 wasn't run in that cell, and its energies at those charges are given the same changes.", "As the Fermi level rises through the gap, the defect's charge goes from +2 to +1, then 0. (+2/+1) lies 0.58 eV above the valence-band top and 0.89 eV below the conduction-band bottom. (+1/0) isn't settled, and came out 1.28 eV above the valence-band top and 0.18 eV below the conduction-band bottom. No negative state was found to be stable in the gap.", "Counting from the valence-band top, the study from r²SCAN+rVV10's energies, in HSE06's gap of 1.45 eV on r²SCAN's structure, has (+2/+1) at 0.55 eV; (+1/0) not settled.", "At a charge of +2, it has 2 S at 2.58 to 2.95 Å, 4 Se at 2.70 to 3.05 Å and 2 Ge at 3.05 Å, where Ge had 1 S at 2.44 Å and 2 Se at 2.56 Å, and lies 0.5 Å off the site. At a charge of +1, with one unpaired electron and 77% of the atoms' spin on one Zr, it has 1 S at 2.55 Å, 4 Se at 2.76 to 3.02 Å and 2 Ge at 2.94 to 3.10 Å, where Ge had 1 S at 2.44 Å and 2 Se at 2.56 Å, and lies 0.4 Å off the site. At a charge of 0, it has 1 S at 2.51 Å, 2 Ge at 2.77 to 3.05 Å and 4 Se at 2.77 to 3.00 Å, where Ge had 1 S at 2.44 Å and 2 Se at 2.56 Å, and lies 0.5 Å off the site.", "The defect's own relaxation in HSE06 gained 0.03 eV at +2, 0.03 eV at +1 and 0.03 eV at 0.", "At a charge of +2 the defect can capture an electron from the conduction-band bottom, which frees 0.89 eV. The atoms then move, by 5.2 amu^½ Å in mass-weighted distance, and give 0.21 eV to phonons, so the emission peaks at 0.68 eV. Of that relaxation, 0.05 eV is the correction for the cell's size, mostly for the ions' polarisation beyond it. The motion and its forces are only those within the cell. By the forces that set off that motion, the phonons' mean energy is 21 meV, and so the Huang–Rhys factor is 10. That makes the band 0.16 eV wide at half its height in the cold, and 0.25 eV at 300 K. The two states' parabolas cross 0.54 eV up, which is the classical barrier to capture without light. Any error in HSE06's gap passes into these energies. Stiff modes rule the phonons' mean energy, so the Huang–Rhys factor is a lower bound. This isn't the light of a transition within Zr's own d or f shells, which wasn't calculated. In our one test, HSE06 put the emission of C in GaN 0.6 eV too low.", "Where Zr has a partly filled d or f shell, its levels are less sure, since its starting structures and spins come from semilocal functionals, and a hybrid too can misplace such a shell. No run was made at a negative charge, since the search stops where PBEsol shows no level of the defect's own for more electrons, so such a state isn't ruled out.", "The levels on the other sites are only for information, and are from r²SCAN+rVV10's energies in the first supercell, counted from HSE06's valence-band top. On Ge3 it costs 0.24 eV more in mid-gap, and has (+2/+1) at 0.62 eV; (+1/0) at 1.02 eV. On Ge1 it costs 0.26 eV more in mid-gap, and has (+2/+1) at 0.58 eV; (+1/0) at 1.06 eV.", "The functionals r²SCAN+rVV10, HSE06 and DD-RSH-CAM agree that this defect can turn positive (a donor level), and that it is stable at a charge of +2, +1 and 0. A level counts here however deep it is, and needn't dope the crystal. Further charges may be stable in each. The one level that can be compared is (+2/+1): r²SCAN+rVV10, HSE06 and DD-RSH-CAM put it 38%, 40% and 40% of the way up their gaps, and differ by 2% of the gap. Levels that aren't settled in r²SCAN+rVV10, HSE06 or DD-RSH-CAM are left out of this comparison, and the functionals may differ more on those. These results aren't independent: each hybrid starts from r²SCAN+rVV10's structures and spins and tries no other charge, and r²SCAN+rVV10 takes HSE06's band edges."]}, "run_times": {"this_property": ["Our DFT code, r²SCAN single point (16 atoms, 32 k-points): 13 s on 4 vCPUs (AMD EPYC).", "Our DFT code, r²SCAN single point (16 atoms, 140 k-points): 18 s on 16 vCPUs (AMD EPYC).", "Our DFT code, r²SCAN single point with band energies, 3 runs (16 atoms): from 8 s (60 k-points, bands at 4 k-points) to 20 s (32 k-points, bands at 133 k-points) on 16 vCPUs (AMD EPYC), summing to 41 s.", "Our DFT code, r²SCAN single point with band energies (16 atoms, 32 k-points, bands at 15 k-points): 17 s on 4 vCPUs (AMD EPYC).", "Our DFT code, HSE06 single point with band energies (16 atoms, 60 k-points, bands at 9 k-points): 6.8 min on 32 vCPUs (AMD EPYC).", "Our DFT code, r²SCAN DFPT Γ-point phonons, permittivity and Born charges with their ground state (16 atoms, 84 k-points, 216-point k-mesh for the density and further k-points of its own for the field's response): 7.6 min on 16 vCPUs (AMD EPYC).", "pydefect, finite-size charge corrections, 30 runs: 1 to 4 s each on 4 vCPUs (AMD EPYC), summing to 72 s.", "Its runs, timed or not, include those on the perfect crystal, and the semilocal search for the defect's structures."]}}